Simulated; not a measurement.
{"formula": "Na4Y3MoO8", "space_group": "R-3m", "property": "refractive index and optical absorption", "method": {"name": "r²SCAN+U by independent particles, moved to HSE06's gap, without excitons, local fields, phonons or spin–orbit coupling", "program": "dft", "known_error": "We have no test on magnets, and in our tests on 54 other crystals with direct gaps over 1.2 eV, it missed the refractive index measured below the gap by 3% on average."}, "notes": ["In a magnet one shift for all transitions is crude, and those within an ion's own shell, which colour many such crystals, are missing.", "The onsets share the error of HSE06's gap. In our one test on a magnet of a 4d or 5d metal HSE06's gap was about 2 eV wider than the measured one, and in 44 magnetic insulators of 3d metals it missed by 0.7 eV on average.", "The remaining notes are on the crystal's structure and ground state.", "The gap in r²SCAN+U may be too narrow, but a U on Mo or W can also open a gap in a crystal that is really a metal.", "r²SCAN+U can choose the wrong magnetic order, or give one to a crystal that really has none."], "caution": "Some of these results are doubtful; see the notes after them.", "values": {"refractive_index_at_long_wavelengths": 1.93, "electronic_permittivity": 3.73, "refractive_index_at_589_nm": 1.98, "refractive_index_at_589_nm_by_polarisation": {"across c": 2.02, "along c": 1.9}, "birefringence_at_long_wavelengths": 0.112, "birefringence_at_589_nm": 0.126, "abbe_number": 26, "onset_of_direct_absorption_at_1_per_μm_eV": 3.7, "onset_above_band_gap_eV": 0.41, "onset_of_direct_absorption_at_10_per_μm_eV": 5.26, "direct_absorption_at_589_nm_per_μm": 0, "efficiency_of_an_ideal_solar_cell_0.5_μm_thick_by_direct_absorption_percent": 0.6}, "structure": {"cell": {"a": 6.684, "c": 16.432}, "sites": [["Na", "3a", 0, 0, 0], ["Na", "9e", 0.5, 0, 0], ["Y", "9d", 0.5, 0, 0.5], ["Mo", "3b", 0, 0, 0.5], ["O", "6c", 0, 0, 0.238], ["O", "18h", 0.1622, 0.8378, 0.5711]], "relaxed_in": "r²SCAN+U (U = 2.7 eV on Mo)", "starting_structure": "a calculated one from the Alexandria database"}, "ground_state": {"method": "r²SCAN+U", "program": "dft", "energy_above_hull_meV_per_atom": 26, "magnetic_order": "antiferromagnetic"}, "notes_on_the_results": {"notes": ["Every transition is moved down by 0.24 eV, which makes the least direct gap 3.47 eV, as in HSE06. The band gap in HSE06 is 3.29 eV, and without phonons nothing is absorbed between the two. The calculated cell, of 32 atoms, is nearly 8 copies of a smaller one, whose bands it folds together, so the least direct gap here may be an indirect gap of that smaller cell.", "The transition across r²SCAN+U's least direct gap is forbidden or nearly so: its Kane energy 2|p|²/m is under 0.01 eV. The first transition at that point whose mean Kane energy is 1 eV or more lies 1.43 eV higher.", "The polarisations' onsets lie close together: their spread, from where one reaches 1 per μm to where all do, is 0.07 eV.", "Up to 10 eV, the mean ε₂, smoothed by 0.1 eV, has peaks of 0.38 at 3.9 eV, 4.6 at 6.2 eV, 4.8 at 7.7 eV and 4.0 at 9.3 eV.", "The order of its spins splits polarisations that the given structure makes alike, so the spread of the onsets is unsure, and the birefringence may owe something to that order.", "HSE06 can hold up moments and open a false gap in a compound of a 4d or 5d metal that is really a metal, as many ruthenates and molybdates are."]}, "run_times": {"this_property": ["HSE06 single point with band energies (32 atoms, 18 k-points, bands at 7 k-points, spin-polarised): 2.0 min on 16 vCPUs (Intel Xeon).", "PBEsol+U single point (32 atoms, 8 k-points, spin-polarised): 43 s on 4 vCPUs (Intel Xeon).", "HSE06 single point (32 atoms, 18 k-points, spin-polarised): 70 s on 16 vCPUs (Intel Xeon).", "r²SCAN+U single point with independent-particle optics (32 atoms, 108 k-points, 264 bands, k·p interpolation between the k-points, spin-polarised): 5.7 min on 16 vCPUs (Intel Xeon).", "r²SCAN+U single point with independent-particle optics (32 atoms, 108 k-points, 1 k-point for the optics, 94 empty bands, spin-polarised): 70 s on 16 vCPUs (Intel Xeon).", "Together these used 2.7 vCPU-hours."]}}